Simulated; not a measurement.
{"formula": "Rb2EuMgBi2", "space_group": "P-4m2", "property": "electric field gradients and quadrupole couplings", "method": {"name": "r²SCAN+rVV10", "program": "dft", "known_error": "In our tests on 74 crystals, none a known magnet or with a U, 83 quadrupole couplings lay typically 10% from the measured ones, but small ones can be far off, and in four salts with nearly degenerate d orbitals Fe's Mössbauer splittings were mostly 1.6 to 3 times too large."}, "notes": ["The gradients are for atoms at rest. Vzz is the tensor's principal value of largest size. A coupling is the size of eQVzz/h, for the isotope's tabulated quadrupole moment Q (Stone, IAEA, INDC(NDS)-0833, 2021, and for Bi arXiv:2503.19488). The gradients are calculated with harder PAW data than usual, which can change the gradients at elements other than Bi by about a tenth.", "Spin–orbit coupling is left out, which can move the gradients at and beside Eu and Bi. In our tests it moved some heavy elements' by next to nothing, and Bi's in Bi₂Se₃ by over half.", "We haven't compared a gradient at Eu with measurement, so the known error doesn't cover it.", "The gradients are those of the magnetic state, whose order, uneven filling of the orbitals or slight distortion can give a site a gradient or an asymmetry that the structure's symmetry forbids. Where it makes a site's atoms differ, the largest is given. An NQR line leaves out the hyperfine field of that order, which would split it.", "The remaining notes are on the crystal's structure and ground state.", "r²SCAN can make the volume of a compound of divalent Eu 5% too small.", "r²SCAN puts europium's filled 4f states too high, so the real gap may be much wider than r²SCAN's.", "With spin–orbit coupling a gap in r²SCAN+rVV10 is usually too narrow, so it needn't be nearer the real one than the gap without.", "r²SCAN+rVV10 can choose the wrong magnetic order, or give one to a crystal that really has none."], "values": {"sites": {"Rb": {"Vzz_1e21_V_per_m2": -1.12, "asymmetry": 0.32, "isotope": "87Rb", "quadrupole_coupling_size_MHz": 3.61, "highest_NQR_line_MHz": 1.83}, "Eu": {"Vzz_1e21_V_per_m2": 2.21, "asymmetry": 0.0, "isotope": "151Eu", "quadrupole_coupling_size_MHz": 48.3, "highest_NQR_line_MHz": 14.5}, "Mg": {"Vzz_1e21_V_per_m2": 0.75, "asymmetry": 0.0, "isotope": "25Mg", "quadrupole_coupling_size_MHz": 3.62, "highest_NQR_line_MHz": 1.09}, "Bi": {"Vzz_1e21_V_per_m2": -49.9, "asymmetry": 0.63, "Vzz_axis": "at right angles to c", "isotope": "209Bi", "quadrupole_coupling_size_MHz": 509, "highest_NQR_line_MHz": 82.1}}}, "structure": {"cell": {"a": 5.234, "c": 8.719}, "sites": [["Rb", "2g", 0, 0.5, 0.3576], ["Eu", "1a", 0, 0, 0], ["Mg", "1b", 0.5, 0.5, 0], ["Bi", "2g", 0, 0.5, 0.7936]], "relaxed_in": "r²SCAN+rVV10", "starting_structure": "a calculated one from the Open Quantum Materials Database"}, "ground_state": {"method": "r²SCAN+rVV10", "program": "dft", "energy_above_hull_meV_per_atom": 6, "magnetic_order": "antiferromagnetic"}, "notes_on_the_results": {"notes": ["By Löwdin's projections, Bi's p orbital along the axis of Vzz holds 1.51 electrons, and the two across it 1.42 each on average. These counts move charge from anions to cations, so they compare only between sites with like neighbours, and to about 0.03 electron. In our tests an imbalance of under 0.2 electron followed the gradient poorly."]}, "run_times": {"this_property": ["r²SCAN+rVV10 single point with electric field gradients (12 atoms, 200 k-points, spin-polarised, 800 eV cutoff): 5.8 min on 16 vCPUs (Intel Xeon).", "r²SCAN+rVV10 single point (12 atoms, 200 k-points, spin-polarised): 1.7 min on 16 vCPUs (Intel Xeon).", "Together these used 2.0 vCPU-hours."]}}